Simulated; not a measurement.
{"formula": "KYP4O12", "space_group": "P2_1", "property": "effective masses", "method": {"name": "r²SCAN without spin–orbit coupling or phonons, as the bare bands' conductivity masses, averaged over each edge's carriers at 300 K", "program": "The DFT code and BoltzTraP2 26.3.1", "known_error": "We have no test on bands as narrow as its holes', whose masses depend strongly on the functional, and whose real carriers often hop as small polarons, while in our tests the electrons' masses of 12 semiconductors were 8% off HSE06's."}, "notes": ["A carrier's mass is the harmonic mean over directions.", "The distance to the next band is the least at one k-point, among the states within 0.1 eV of the edge.", "Coordinates of k are in the reciprocal axes of the conventional cell.", "The remaining notes are on the crystal's structure and ground state.", "The gap in r²SCAN is typically 20 to 30% too narrow, by our tests."], "structure": {"cell": {"a": 7.238, "b": 8.316, "c": 7.862, "beta": 91.64}, "sites": [["K", "2a", 0.233, -0.0131, 0.2804], ["Y", "2a", 0.2628, 0.3018, 0.7572], ["P", "2a", 0.0635, 0.9264, 0.905], ["P", "2a", 0.115, 0.5541, 0.401], ["P", "2a", 0.4014, 0.719, 0.9029], ["P", "2a", 0.4973, 0.4526, 0.3802], ["O", "2a", 0.0252, 0.709, 0.3532], ["O", "2a", 0.0355, 0.4136, 0.2793], ["O", "2a", 0.0751, 0.3984, 0.9618], ["O", "2a", 0.1103, 0.4977, 0.58], ["O", "2a", 0.18, 0.0725, 0.9281], ["O", "2a", 0.1889, 0.7692, 0.8913], ["O", "2a", 0.3235, 0.5659, 0.3421], ["O", "2a", 0.3337, 0.0548, 0.6151], ["O", "2a", 0.4137, 0.5563, 0.8265], ["O", "2a", 0.4648, 0.352, 0.5334], ["O", "2a", 0.4752, 0.7479, 0.0791], ["O", "2a", 0.4899, 0.3438, 0.2137]], "relaxed_in": "r²SCAN", "starting_structure": "a measured one from the Crystallography Open Database"}, "values": {"electron_mass_mₑ": 0.56, "electron_masses_by_direction_mₑ": {"at 8° from the normal to the bc plane": 0.53, "along b": 0.57, "at 8° from c": 0.59}, "electron_density_of_states_mass_mₑ": 0.55, "effective_density_of_conduction_states_at_300_K_per_cm3": 1e+19, "conduction_bottom_at": "Γ", "distance_to_the_next_conduction_band_eV": 0.5, "hole_mass_mₑ": 5.5, "hole_masses_by_direction_mₑ": {"along b": 2.8, "at 19° from [10−1]": 6.7, "at 23° from the normal to the bc plane": 26}, "hole_density_of_states_mass_mₑ": 7.3, "effective_density_of_valence_states_at_300_K_per_cm3": 5e+20, "valence_top_at": "zone-boundary point k = (0.5, 0, −0.5)", "distance_to_the_next_valence_band_eV": 0.01}, "ground_state": {"method": "r²SCAN", "program": "dft", "energy_above_hull_meV_per_atom": 0, "magnetic_order": "none"}, "run_times": {"this_property": ["r²SCAN single point with band energies, 5 runs (36 atoms, 24 k-points): from 28 s (bands at 40 k-points) to 93 s (bands at 320 k-points) on 16 vCPUs (AMD EPYC), summing to 5.8 min.", "BoltzTraP2, band interpolation and Boltzmann transport (36 atoms, 6 bands, 511 irreducible k-points): 3 s on 4 vCPUs (AMD EPYC).", "Together these used 93 vCPU-minutes."]}}